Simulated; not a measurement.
{"formula": "Cs2NaInF6", "space_group": "Fm-3m", "property": "effective masses", "method": {"name": "r²SCAN without spin–orbit coupling or phonons, as the bare bands' conductivity masses, averaged over each edge's carriers at 300 K", "program": "The DFT code and BoltzTraP2 26.3.1", "known_error": "We have no test on bands as narrow as its holes', whose masses depend strongly on the functional, and whose real carriers often hop as small polarons, while in our tests the electrons' masses of 12 semiconductors were 8% off HSE06's."}, "notes": ["The distance to the next band is the least at one k-point, among the states within 0.1 eV of the edge.", "Spin–orbit coupling on its heavy atoms can change the masses markedly.", "Coordinates of k are in the reciprocal axes of the conventional cell.", "The remaining notes are on the crystal's structure and ground state.", "The gap of a halide in r²SCAN is typically 25 to 35% too narrow, by our tests."], "structure": {"cell": {"a": 8.885}, "sites": [["Cs", "8c", 0.25, 0.25, 0.25], ["Na", "4a", 0, 0, 0], ["In", "4b", 0.5, 0.5, 0.5], ["F", "24e", 0.2644, 0, 0]], "relaxed_in": "r²SCAN", "starting_structure": "a measured one from the Crystallography Open Database"}, "values": {"electron_mass_mₑ": 0.58, "electron_density_of_states_mass_mₑ": 0.57, "effective_density_of_conduction_states_at_300_K_per_cm3": 1.1e+19, "conduction_bottom_at": "Γ", "distance_to_the_next_conduction_band_eV": 2.76, "hole_mass_mₑ": 8.9, "hole_density_of_states_mass_mₑ": 35, "effective_density_of_valence_states_at_300_K_per_cm3": 5.3e+21, "valence_top_at": "near k = (0.48, 0.48, 0.1)", "distance_to_the_next_valence_band_eV": 0.0}, "ground_state": {"method": "r²SCAN", "program": "dft", "energy_above_hull_meV_per_atom": 0, "magnetic_order": "none"}, "run_times": {"this_property": ["r²SCAN single point with band energies, 3 runs (10 atoms, 4×4×4 k-mesh): from 6 s (bands at 1 k-point) to 14 s (bands at 120 k-points) on 4 vCPUs (AMD EPYC), summing to 27 s.", "r²SCAN single point with band energies, 3 runs (10 atoms, 4×4×4 k-mesh): from 7 s (bands at 178 k-points) to 11 s (bands at 320 k-points) on 16 vCPUs (AMD EPYC), summing to 26 s.", "BoltzTraP2, band interpolation and Boltzmann transport (10 atoms, 15 bands, 282 irreducible k-points): 7 s on 4 vCPUs (AMD EPYC).", "Together these used 9.2 vCPU-minutes."]}}